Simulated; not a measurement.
{"formula": "C10H10Li2O8S2", "space_group": "P2_1/c", "property": "band gap", "method": {"name": "HSE06, without phonons or spin–orbit coupling, but for the values that name the coupling", "program": "dft", "known_error": "In our tests on 150 semiconductors to which it gave 1 to 4 eV, HSE06 missed the measured gap by 0.3 eV on average, and was up to about 1 eV too narrow in ionic ones."}, "notes": ["Coordinates of k are in the reciprocal axes of the conventional cell."], "structure": {"cell": {"a": 10.733, "b": 7.766, "c": 7.928, "beta": 102.41}, "sites": [["Li", "4e", 0.0882, 0.1491, 0.2518], ["H", "4e", 0.1174, 0.6072, 0.9415], ["H", "4e", 0.1331, 0.046, 0.5718], ["H", "4e", 0.2781, 0.6681, 0.8163], ["H", "4e", 0.3204, 0.2477, 0.0391], ["H", "4e", 0.4992, 0.5667, 0.8413], ["C", "4e", 0.3343, 0.5852, 0.4265], ["C", "4e", 0.3566, 0.7471, 0.3697], ["C", "4e", 0.4162, 0.1993, 0.0498], ["C", "4e", 0.436, 0.0301, 0.9945], ["C", "4e", 0.4825, 0.6959, 0.883], ["O", "4e", 0.0947, 0.6717, 0.3523], ["O", "4e", 0.1347, 0.0155, 0.4534], ["O", "4e", 0.148, 0.1206, 0.7907], ["O", "4e", 0.1653, 0.031, 0.0886], ["S", "4e", 0.1742, 0.5218, 0.4156]], "relaxed_in": "r²SCAN+rVV10", "starting_structure": "a measured one from the Crystallography Open Database"}, "values": {"band_gap_eV": 3.8, "gap_type": "direct", "valence_top_at": "zone-boundary point k = (0.5, 0, 0)", "conduction_bottom_at": "zone-boundary point k = (0.5, 0, 0)", "least_direct_gap_eV": 3.8, "band_gap_with_spin_orbit_eV": 3.8}, "ground_state": {"method": "r²SCAN+rVV10", "program": "dft", "energy_above_hull_meV_per_atom": 151, "band_gap_eV": 3.13, "magnetic_order": "none"}, "notes_on_the_results": {"notes": ["Spin–orbit coupling doesn't change the gap in r²SCAN on this structure, and so is taken not to change HSE06's."]}, "run_times": {"this_property": ["HSE06 single point with band energies (64 atoms, 12 k-points, bands at 6 k-points): 57 s on 16 vCPUs (AMD EPYC).", "r²SCAN single point, 2 runs (64 atoms): 10 s (18 k-points) and 15 s (60 k-points) on 16 vCPUs (AMD EPYC).", "r²SCAN single point with band energies, 3 runs (64 atoms, 18 k-points): from 14 s (bands at 22 k-points) to 30 s (bands at 68 k-points) on 16 vCPUs (AMD EPYC), summing to 63 s.", "r²SCAN+SOC single point with band energies (64 atoms, 18 k-points, with a search for the band edges over many further k-points): 33 s on 16 vCPUs (AMD EPYC).", "Together these used 47 vCPU-minutes.", "Of these, the runs added for a study of the band edges with spin–orbit coupling (methods run: r²SCAN, r²SCAN+SOC) used 32 vCPU-minutes.", "A calculation may also rest on runs that weren't added for it."]}}